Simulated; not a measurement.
{"formula": "LiMnTeO6", "space_group": "P312", "property": "magnetic ordering temperature, exchange couplings and magnons", "method": {"name": "r²SCAN linear response, with a classical Monte Carlo", "program": "The DFT code and UppASD 6.0.2"}, "notes": ["The spins are turned slightly, with all the electrons free to relax, and the energy is mapped on E = −Σ J e·e over pairs of unit vectors, so a positive J favours parallel spins.", "The Curie–Weiss temperature is much rougher than an ordering temperature, and can have the wrong sign where couplings compete.", "A coupling's neighbours are the number of such pairs that an atom of its first site has, on average.", "The values leave out spin–orbit coupling.", "The remaining notes are on the crystal's structure and ground state.", "Without a U, r²SCAN can turn an insulating oxide or halide with moments into a metal.", "r²SCAN can give a metal moments that are too large, or that the real one lacks, and can choose the wrong order."], "caution": "Some of these results are doubtful; see the notes after them.", "structure": {"cell": {"a": 4.994, "c": 4.518}, "sites": [["Li", "1a", 0, 0, 0], ["Mn", "1d", "1/3", "2/3", 0.5], ["Te", "1f", "2/3", "1/3", 0.5], ["O", "6l", 0.0079, 0.3667, 0.7292]], "relaxed_in": "r²SCAN", "starting_structure": "a calculated one from the Open Quantum Materials Database"}, "values": {"curie_temperature_K": 344, "mean_field_temperature_K": 427, "curie_weiss_temperature_K": 427, "model_keeps_the_order": true, "magnon_bandwidth_meV": 160, "spin_wave_stiffness_meV_Å2": 520, "exchange_stiffness_pJ_per_m": 4.3, "mean_spins_with_what_they_induce_μB": {"Mn": 2.0}, "chief_couplings": [{"pair": "Mn–Mn", "distance_Å": 4.52, "neighbours": 2, "J_meV": 13.3}, {"pair": "Mn–Mn", "distance_Å": 4.99, "neighbours": 6, "J_meV": 9.9}, {"pair": "Mn–Mn", "distance_Å": 6.73, "neighbours": 6, "J_meV": 3.5}, {"pair": "Mn–Mn", "distance_Å": 6.73, "neighbours": 6, "J_meV": 0.6}, {"pair": "Mn–Mn", "distance_Å": 10.32, "neighbours": 12, "J_meV": 0.26}]}, "ground_state": {"method": "r²SCAN", "program": "dft", "energy_above_hull_meV_per_atom": 135, "magnetic_order": "ferromagnetic"}, "notes_on_the_results": {"notes": ["An oxide or a halide without a gap is often a false metal, whose couplings can be far from the real crystal's.", "In this calculation it is a metal.", "All of one atom's couplings add up to: Mn +111 meV. The model fades them out between 12 and 24 Å, and each sum is of the faded ones, though the chief couplings are given whole.", "In the model this order is stable against every small turn, so no spiral, canting or other order lies lower.", "The magnons are from linear spin-wave theory without anisotropy. Their stiffness is the geometric mean of three principal values that run from 460 to 650 meV Å². The higher magnons would be broadened by the electrons' spin flips.", "The response is on a k-mesh of 972 points, with a smearing of 0.1 eV.", "A metal's distant couplings converge slowly. In our test on 142 metals of up to 16 atoms, by the force theorem, a k-mesh 1.5 times as fine, with the couplings faded out by 36 Å, changed the mean-field temperature by a median 1%. It changed those stiffnesses and magnon speeds that we would give as values by a median 3%, and one in ten by over 14%, and it reversed the order's stability against small turns in 9 of the metals.", "The remaining notes are on the crystal's structure and ground state.", "The crystal's relaxation began in space group C2 with 9 atoms in the primitive cell, and ended within 0.03 Å of the higher symmetry of space group P312."]}, "run_times": {"this_property": ["r²SCAN single point (9 atoms, 144 k-points, spin-polarised, light settings): 9 s on 4 vCPUs (AMD EPYC).", "r²SCAN single point with exchange couplings (9 atoms, 972 k-points, spin-polarised): 8.4 min on 8 vCPUs (Intel Xeon).", "UppASD, classical Heisenberg Monte Carlo temperature scan with the model's ground state and spin waves (1 spin and 299 couplings per cell, supercells of some thousands of spins): 2.5 min on 2 vCPUs (AMD EPYC).", "Together these used 73 vCPU-minutes."]}}